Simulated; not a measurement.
{"formula": "CrAm2TaO6", "space_group": "C2/m", "property": "magnetic ground state among collinear orders", "method": {"name": "r²SCAN+U (U = 1 eV on Cr)", "program": "dft", "known_error": "On oxides and halides with a U in our tests, it told rightly whether a magnet has a net moment or is an antiferromagnet in 158 of 184, missed measured ordered moments by 0.3 μB on average, and gave an order to 10 of 11 that really have none."}, "notes": ["The moments are spins alone, and a site's is that within a sphere whose radius is about 0.4 of its atom's shortest bond.", "The values with spin–orbit coupling rest on a further run, with no atom moved and the spins started along c. All the others leave it out.", "The polarisation is averaged over about 0.1 eV.", "Nearly all the compounds of Am from which the hull is built are copies of like elements' compounds, so a missing competing phase is likelier than usual.", "A partly filled 5f shell has several states in r²SCAN, and a calculation can end in one that is up to 0.1 eV per atom above the lowest, with another gap and another ranking of the magnetic orders. In our tests against measurement, r²SCAN bound trivalent americium too weakly, by about 0.8 eV for each Am atom, and tetravalent by 0.4. So it can make americium divalent where it really isn't.", "The moments on americium are the spins alone, without the orbital moment. In trivalent americium, the usual kind, the orbital moment cancels the spin, so americium may really have no moment.", "The fillings of the 5f orbitals in these states weren't compared, so some of the difference between them may not be a coupling of the spins."], "caution": "Some of these results are doubtful; see the notes after them.", "values": {"magnetic_order": "ferrimagnetic", "kind_of_order_is_decided_in_this_method": true, "net_moment_μB_per_formula_unit": 11.0, "magnetisation_T": 1.05, "site_moments_μB": {"Cr": -2.28, "Am": 6.12, "Ta": 0.1}, "spin_polarisation_at_fermi_level_percent": 100, "whole_band_gap_of_the_insulating_spin_eV": 2.95, "with_spin_orbit": {"sizes_of_spin_moments_μB": {"Cr": 2.25, "Am": 5.91}, "net_spin_moment_μB_per_formula_unit": 10.7}, "without_it_on_the_same_k_points": {"sizes_of_spin_moments_μB": {"Cr": 2.28, "Am": 6.12}, "net_spin_moment_μB_per_formula_unit": 11.0}, "list_of_orders": [{"order": "the ground state's order (spins opposed in all of the Am–Cr pairs at 3.41 Å, all at 3.48 Å, none of the Am–Am pairs at 5.58 Å and none at 5.63 Å)", "energy_meV_per_magnetic_atom": -79}, {"order": "spins opposed in all of the Am–Cr pairs at 3.41 Å, none at 3.48 Å, 2/5 of the Am–Am pairs at 5.58 Å and all at 5.63 Å", "energy_meV_per_magnetic_atom": -61}, {"order": "spins opposed in 2/3 of the Am–Cr pairs at 3.41 Å, all at 3.48 Å, 2/5 of the Am–Am pairs at 5.58 Å and all at 5.63 Å", "energy_meV_per_magnetic_atom": -56}, {"order": "parallel spins", "energy_meV_per_magnetic_atom": 0}]}, "structure": {"cell": {"a": 9.639, "b": 5.553, "c": 5.616, "beta": 125.51}, "sites": [["Cr", "2a", 0, 0, 0], ["Am", "4i", 0.2513, 0, 0.7591], ["Ta", "2d", 0, 0.5, 0.5], ["O", "4i", 0.2497, 0, 0.3143], ["O", "8j", 0.0347, 0.2493, 0.7849]], "relaxed_in": "r²SCAN+U (U = 1 eV on Cr)", "starting_structure": "a guess, made by putting other elements into another crystal's structure, with its cell estimated from like compounds, by learned potentials and a fit to DFT's volumes"}, "ground_state": {"method": "r²SCAN+U", "program": "dft", "energy_above_hull_meV_per_atom": 31}, "notes_on_the_results": {"notes": ["By their coarse meshes of k-points, the list's energies can be several meV off.", "The lowest calculated mixture of competing phases rests on the fitted energy of Cr, with which that metal's compounds are usually off by 0.1 eV for each of its atoms, and seldom by over 0.3. Alloys and other metal-rich compounds of Cr are left out in r²SCAN+U, and one of them might lower the mixture.", "Spins are opposed in all of the Am–Cr pairs at 3.39 Å and in all at 3.47 Å. The pairs that O bridges at over 140° are Am–O–Am at 5.56 Å (163 to 173°) and 5.62 Å (179°), all parallel.", "This is the lowest state found from 13 collinear starts. The list's distances and energies, per Cr or Am atom, are from rougher runs with fewer k-points, on the structure relaxed from parallel spins. With the two compared states relaxed and with the full k-points, this state lies 84 meV per Cr or Am atom below parallel spins. The list leaves out further states, from −51 up.", "The electrons with a U may settle in several states, and this is the lowest that a search found in this cell.", "It is a half-metal, with its gap in the minority spin. r²SCAN puts the filled 5f levels of americium too high and the empty ones too low, which can close a gap, and then makes its magnetic order and spin polarisation unreliable.", "The crystal comes out as a metal with its U, which suits insulators: a U favours moments, and an order of charges or orbitals that would open a gap can be missed.", "Spin–orbit coupling takes the ground state's density of states at the Fermi level from 0.08 to 0.05 per eV per atom."]}}